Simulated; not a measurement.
{"formula": "Hg4BeSe5", "space_group": "I-4", "property": "effective masses", "method": {"name": "r²SCAN+rVV10 without spin–orbit coupling or phonons, as the bare bands' conductivity masses, averaged over each edge's carriers at 300 K", "program": "The DFT code and BoltzTraP2 26.3.1"}, "notes": ["A carrier's mass is the harmonic mean over directions.", "The distance to the next band is the least at one k-point, among the states within 0.1 eV of the edge.", "A density-of-states mass gives the effective density of states at 300 K, and can lie under the conductivity mass where a band isn't parabolic.", "Spin–orbit coupling on its heavy atoms can change the masses markedly.", "Spin–orbit coupling splits a degenerate valence top, and can make the holes' density-of-states mass lighter.", "The remaining notes are on the crystal's structure and ground state.", "With spin–orbit coupling a gap in r²SCAN+rVV10 is usually too narrow, so it needn't be nearer the real one than the gap without."], "caution": "Some of these results are doubtful; see the notes after them.", "structure": {"cell": {"a": 9.336, "c": 5.957}, "sites": [["Hg", "8g", 0.1011, 0.2874, 0.4983], ["Be", "2a", 0, 0, 0], ["Se", "2c", 0, 0.5, 0.25], ["Se", "8g", 0.0843, 0.8201, 0.789]], "relaxed_in": "r²SCAN+rVV10", "starting_structure": "a calculated one, made by putting other elements into a structure from the Materials Project or the Crystallography Open Database and relaxing it with the learned potential PET-OMat"}, "values": {"electron_mass_mₑ": 0.03, "electron_masses_by_direction_mₑ": {"in the ab plane": 0.028, "along c": 0.032}, "electron_density_of_states_mass_mₑ": 0.023, "effective_density_of_conduction_states_at_300_K_per_cm3": 8.9e+16, "conduction_bottom_at": "Γ", "distance_to_the_next_conduction_band_eV": 2.92, "hole_mass_mₑ": 0.68, "hole_masses_by_direction_mₑ": {"in the ab plane": 0.66, "along c": 0.74}, "hole_density_of_states_mass_mₑ": 1.4, "effective_density_of_valence_states_at_300_K_per_cm3": 4.2e+19, "valence_top_at": "Γ", "distance_to_the_next_valence_band_eV": 0.0}, "ground_state": {"method": "r²SCAN+rVV10", "program": "dft", "energy_above_hull_meV_per_atom": 35, "magnetic_order": "none"}, "notes_on_the_results": {"notes": ["Two bands meet at the valence top.", "The gap of these bands, 0.12 eV, is well under HSE06's with spin–orbit coupling, 0.50, so a light band's mass is probably too light.", "The remaining notes are on the crystal's structure and ground state.", "In r²SCAN+rVV10, a gap as narrow as this crystal's is often half the real one, or less."], "on_the_method": {"known_error": "These bands' gap is far from HSE06's, which our tests don't cover, and a light band's mass can then be off by a factor of two or more."}}, "run_times": {"this_property": ["r²SCAN+rVV10 single point with band energies, 6 runs (10 atoms, 96 k-points): from 11 s (bands at 42 k-points) to 24 s (bands at 320 k-points) on 16 vCPUs (AMD EPYC), summing to 1.8 min.", "BoltzTraP2, band interpolation and Boltzmann transport (10 atoms, 4 bands, 732 irreducible k-points): 28 s on 4 vCPUs (AMD EPYC).", "Together these used 31 vCPU-minutes."]}}